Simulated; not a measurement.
{"series": "Loss of OH2 from MCl5(OH2) as a neutral molecule, in the gas", "what_changes": "the central atom, M", "about": "These values are gathered from the members' own records, and the series may have further members that aren't given here. A pair of members is compared in the methods that have both. The methods disagree on it if two put it in opposite orders, each by more than any stated margin, and it's otherwise too close to tell if one is within that margin. Signs are counted likewise. A percentage is null where the mean size is within the margin. Agreement between methods doesn't show that they're right.", "quantities": [{"quantity": "the reaction's enthalpy at 298 K, in kJ/mol", "methods_and_checks": ["Single points, in Gaussian bases, on PBE0-D3(BJ) structures, with shared vibrational and spin–orbit terms. CCSD(T) is in a triple-zeta basis, with MP2's correction to quadruple zeta. A member may never have been made. The check that follows covers only the members that are marked as within it. On 25 measured binding enthalpies of neutral ligands (mostly CO on transition metals, and amines and ethers on group 13), ωB97M-V is off by a mean of 13 kJ/mol (12%), and misses the marks that were set beforehand."], "members": [{"member": "NbCl5(OH2)", "ωB97M-V": 65.3, "PBE0-D3(BJ)": 59.0, "r²SCAN-D4": 63.3, "ωB97M(2)": 65.0, "CCSD(T)": 62.4}, {"member": "TaCl5(OH2)", "ωB97M-V": 72.8, "PBE0-D3(BJ)": 66.0, "r²SCAN-D4": 69.5, "ωB97M(2)": 72.4, "CCSD(T)": 69.8}, {"member": "WCl5(OH2)", "note": "It's within the check. WCl5 has a degenerate ground state, whose spin–orbit lowering (about 13 kJ/mol to first order) is treated only roughly, and may be missed in part or wholly. Every method shares that error.", "ωB97M-V": 61.9, "PBE0-D3(BJ)": 57.1, "r²SCAN-D4": 61.2, "ωB97M(2)": 62.0, "CCSD(T)": 57.7}], "agreement": {"margin": 4.0, "all methods": {"on_each_member's_sign": {"agree": 3, "disagree": 0}, "on_each_pair's_order": {"agree": 2, "disagree": 0, "too_close_to_tell": 1}}, "PBE0-D3(BJ) against ωB97M-V": {"on_each_member's_sign": {"agree": 3, "disagree": 0}, "on_each_pair's_order": {"agree": 2, "disagree": 0, "too_close_to_tell": 1}, "mean_difference": -5.97, "mean_absolute_difference_as_percent_of_the_mean_size": 8.9, "mean_absolute_difference_in_changes_between_members_as_percent_of_their_mean_size": 18.3}, "r²SCAN-D4 against ωB97M-V": {"on_each_member's_sign": {"agree": 3, "disagree": 0}, "on_each_pair's_order": {"agree": 2, "disagree": 0, "too_close_to_tell": 1}, "mean_difference": -2.0, "mean_absolute_difference_as_percent_of_the_mean_size": 3.0, "mean_absolute_difference_in_changes_between_members_as_percent_of_their_mean_size": 23.9}, "ωB97M(2) against ωB97M-V": {"on_each_member's_sign": {"agree": 3, "disagree": 0}, "on_each_pair's_order": {"agree": 2, "disagree": 0, "too_close_to_tell": 1}, "mean_difference": -0.2, "mean_absolute_difference_as_percent_of_the_mean_size": 0.4, "mean_absolute_difference_in_changes_between_members_as_percent_of_their_mean_size": 4.6}, "CCSD(T) against ωB97M-V": {"on_each_member's_sign": {"agree": 3, "disagree": 0}, "on_each_pair's_order": {"agree": 2, "disagree": 0, "too_close_to_tell": 1}, "mean_difference": -3.37, "mean_absolute_difference_as_percent_of_the_mean_size": 5.0, "mean_absolute_difference_in_changes_between_members_as_percent_of_their_mean_size": 11.9}}}, {"quantity": "the length of the bond that breaks, in Å", "methods_and_checks": ["Relaxed in PBE0-D3(BJ), in the DFT code. On 33 measured gas-phase bond lengths, PBE0-D3(BJ) is off by a mean of 0.009 Å (0.5%), and passes the marks that were set beforehand."], "members": [{"member": "NbCl5(OH2)", "PBE0-D3(BJ)": 2.328}, {"member": "TaCl5(OH2)", "PBE0-D3(BJ)": 2.296}, {"member": "WCl5(OH2)", "PBE0-D3(BJ)": 2.248}]}]}